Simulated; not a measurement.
{"material": "amorphous Hf₀.₆Zr₀.₄O₂ on GaAs", "family": "amorphous insulators on silicon, germanium and other cubic channels", "design": {"channel": "GaAs", "host": "Hf", "guest": "Zr", "share": 0.4, "nitrogen": 0}, "what": "one periodic stack of amorphous Hf₀.₆Zr₀.₄O₂ and GaAs(001), with two interfaces", "formula": "Ga48Hf25Zr17As40O96", "method": "A stack is periodic, with two abrupt interfaces on GaAs(001), and has no native oxide, interlayer, hydrogen or fixed charge. Both of the channel's faces end in Ga. The insulator has just enough extra anions to take the electrons of the faces' cut bonds. The insulator was melted and quenched between the faces by the learned potential PET-MAD, with every mass set to 25 u, under restraints that keep the channel whole, its back bonds free of anions, the anions apart and the film unpolarised. Then r²SCAN relaxed it for up to about eight steps at one k-point, with the channel's inner planes held, and lined up the two sides by the potentials at their atoms. The insulator's edges are medians over 6 cells of the glass alone, which PET-MAD quenched and r²SCAN relaxed. They are from PBE0 with 1/ε∞ of exact exchange, in one snapshot of PET-MAD's zero-point and 300 K vibrations. The channel's edges are HSE06's at r²SCAN's lattice, with the valence edge raised as spin–orbit coupling raises r²SCAN's. The code is our DFT code, but for the channel's lattice and spin–orbit shift and the glass's ε∞, which are VASP's.", "check_against_measurements": {"summary": "This method failed its check, against internal photoemission from one group on 12 channels and photoemission from seven groups on silicon. Between channels, a change in the insulator's conduction edge over the channel's valence edge was 0.68 eV off (root mean square), where 0.5 was allowed and predicting no change gives 0.70. A change of insulator was 0.69 eV off for electrons, against 0.64, and 0.87 for holes, against 0.92. Without silica, both were about twice as far off as predicting no change. Against internal photoemission, the conduction edges of insulators other than silica lay 0.5 eV too low on silicon, on average, and 0.5 eV too high on germanium. Barriers for holes were 0.7 eV too high on average, and Al₂O₃'s and HfO₂'s on silicon 0.9 to 2.3 eV too high. Nine of the alloy channels weren't compared, SiGe among them. The channel's gap, which the barrier for electrons subtracts, is unchecked, as are the density, the permittivity and the bonds.", "properties": {}}, "caveats": ["The potential feels no long-range field, and it sets where the ions near the interface end up, and so the interface's dipole. Melting eight pairs again in r²SCAN moved their mean barriers by up to 0.7 eV, and the standard errors leave that out.", "A stack has a gap if r²SCAN gives it over 0.3 eV at its one k-point. The others are averaged in, and the mean is unsound if they are the majority.", "By our own rule, a cell is partly crystallised if its cations' strongest Bragg peak is over half a perfect crystal's. Glassy ones have 0.15 to 0.4 of it, and some lie between.", "The hybrid's gaps of these glasses can miss those of real films by about 2 eV either way. Silica's is 9.9 eV against a measured 8.9 (Afanas'ev and Stesmans, 2000)."], "this_stack": {"electron_barrier_ev": 1.516, "hole_barrier_ev": 3.05, "r2scan_gap_at_one_k_point_ev": 1.553}, "mean_of_all_stacks": {"electron_barrier_ev": 1.793, "hole_barrier_ev": 2.772, "percent_with_a_gap": 100.0}, "partly_crystallised": false, "strongest_bragg_peak_of_the_cations": 0.3, "mean_atom_of_the_channel_faces": {"bonds_to_insulator_anions": 2.062, "bonds_to_insulator_cations": 0.0, "bonds_along_the_face": 0.0, "share_with_under_four_bonds": 0.0}, "largest_force_left_ev_angstrom": 0.051, "quench_ps": 13.8, "structure_from_learned_potential": {"lattice_angstrom": [[11.336, 0.0, 0.0], [0.0, 11.336, 0.0], [0.0, 0.0, 30.232]], "sites_fractional": [["Ga", 0.0453, 0.0511, 0.4808], ["Ga", 0.2608, 0.2694, 0.4684], ["Ga", 0.9957, 0.4807, 0.4648], ["Ga", 0.3001, 0.7768, 0.4744], ["Ga", 0.5016, 0.988, 0.4655], ["Ga", 0.7521, 0.3112, 0.4732], ["Ga", 0.4729, 0.497, 0.4625], ["Ga", 0.6976, 0.7001, 0.4724], ["As", 0.1263, 0.3706, 0.4179], ["As", 0.3815, 0.1304, 0.4243], ["As", 0.1406, 0.891, 0.4323], ["As", 0.3721, 0.638, 0.4172], ["As", 0.617, 0.3843, 0.4179], ["As", 0.8762, 0.1418, 0.4336], ["As", 0.6273, 0.8633, 0.4201], ["As", 0.8733, 0.6294, 0.4267], ["Ga", 0.9929, 0.2453, 0.3758], ["Ga", 0.2526, 0.003, 0.3772], ["Ga", 0.005, 0.76, 0.3803], ["Ga", 0.2496, 0.5039, 0.3739], ["Ga", 0.5025, 0.2487, 0.3739], ["Ga", 0.7573, 0.0036, 0.3794], ["Ga", 0.5024, 0.7522, 0.3716], ["Ga", 0.7539, 0.5065, 0.3749], ["As", 0.125, 0.125, 0.3281], ["As", 0.375, 0.375, 0.3281], ["As", 0.125, 0.625, 0.3281], ["As", 0.375, 0.875, 0.3281], ["As", 0.625, 0.125, 0.3281], ["As", 0.875, 0.375, 0.3281], ["As", 0.625, 0.625, 0.3281], ["As", 0.875, 0.875, 0.3281], ["Ga", 0.0, 0.0, 0.2812], ["Ga", 0.25, 0.25, 0.2812], ["Ga", 0.0, 0.5, 0.2812], ["Ga", 0.25, 0.75, 0.2812], ["Ga", 0.5, 0.0, 0.2812], ["Ga", 0.75, 0.25, 0.2812], ["Ga", 0.5, 0.5, 0.2812], ["Ga", 0.75, 0.75, 0.2812], ["As", 0.125, 0.375, 0.2344], ["As", 0.375, 0.125, 0.2344], ["As", 0.125, 0.875, 0.2344], ["As", 0.375, 0.625, 0.2344], ["As", 0.625, 0.375, 0.2344], ["As", 0.875, 0.125, 0.2344], ["As", 0.625, 0.875, 0.2344], ["As", 0.875, 0.625, 0.2344], ["Ga", 0.0, 0.25, 0.1875], ["Ga", 0.25, 0.0, 0.1875], ["Ga", 0.0, 0.75, 0.1875], ["Ga", 0.25, 0.5, 0.1875], ["Ga", 0.5, 0.25, 0.1875], ["Ga", 0.75, 0.0, 0.1875], ["Ga", 0.5, 0.75, 0.1875], ["Ga", 0.75, 0.5, 0.1875], ["As", 0.125, 0.125, 0.1406], ["As", 0.375, 0.375, 0.1406], ["As", 0.125, 0.625, 0.1406], ["As", 0.375, 0.875, 0.1406], ["As", 0.625, 0.125, 0.1406], ["As", 0.875, 0.375, 0.1406], ["As", 0.625, 0.625, 0.1406], ["As", 0.875, 0.875, 0.1406], ["Ga", 0.0012, 0.0027, 0.0935], ["Ga", 0.2465, 0.2507, 0.0961], ["Ga", 0.9969, 0.5065, 0.0929], ["Ga", 0.2542, 0.7434, 0.0923], ["Ga", 0.5018, 0.0026, 0.0931], ["Ga", 0.75, 0.2465, 0.09], ["Ga", 0.503, 0.5063, 0.0895], ["Ga", 0.7541, 0.7457, 0.0906], ["As", 0.1291, 0.378, 0.0505], ["As", 0.3687, 0.1292, 0.0492], ["As", 0.1226, 0.8701, 0.0486], ["As", 0.3841, 0.6354, 0.0385], ["As", 0.626, 0.3743, 0.0397], ["As", 0.8872, 0.1257, 0.0409], ["As", 0.6321, 0.8862, 0.0441], ["As", 0.8664, 0.6111, 0.0422], ["Ga", 0.0073, 0.2729, 0.9974], ["Ga", 0.2744, 0.9727, 0.0066], ["Ga", 0.9732, 0.7638, 0.003], ["Ga", 0.2558, 0.4881, 0.0007], ["Ga", 0.4631, 0.2728, 0.9995], ["Ga", 0.7783, 0.985, 0.9936], ["Ga", 0.5012, 0.792, 0.9907], ["Ga", 0.7672, 0.428, 0.9791], ["O", 0.743, 0.5708, 0.5746], ["O", 0.386, 0.4734, 0.6612], ["O", 0.2167, 0.0133, 0.9513], ["O", 0.5855, 0.55, 0.6339], ["O", 0.965, 0.9657, 0.5225], ["O", 0.9886, 0.0484, 0.6937], ["Zr", 0.0427, 0.3464, 0.6238], ["Hf", 0.7643, 0.275, 0.6354], ["O", 0.0626, 0.1747, 0.6018], ["Hf", 0.9994, 0.2064, 0.7298], ["O", 0.1675, 0.2496, 0.7277], ["O", 0.3504, 0.6421, 0.8399], ["O", 0.9533, 0.8221, 0.7535], ["O", 0.587, 0.0395, 0.5147], ["O", 0.55, 0.5446, 0.8266], ["Zr", 0.5675, 0.1336, 0.726], ["O", 0.0562, 0.7643, 0.9505], ["O", 0.0485, 0.8485, 0.6029], ["O", 0.3632, 0.3982, 0.827], ["O", 0.9136, 0.2974, 0.7784], ["Zr", 0.0831, 0.9292, 0.7321], ["O", 0.9471, 0.6893, 0.5596], ["Zr", 0.6626, 0.6328, 0.7842], ["Hf", 0.1473, 0.5302, 0.7278], ["O", 0.0856, 0.6816, 0.6917], ["O", 0.3356, 0.8039, 0.6273], ["Hf", 0.6257, 0.9386, 0.8319], ["O", 0.914, 0.3753, 0.9661], ["O", 0.7749, 0.4359, 0.8272], ["O", 0.6392, 0.3186, 0.5199], ["O", 0.8724, 0.6982, 0.6526], ["O", 0.0533, 0.0678, 0.773], ["O", 0.3088, 0.4242, 0.7433], ["O", 0.9129, 0.6961, 0.8865], ["O", 0.0667, 0.5034, 0.5196], ["O", 0.7771, 0.878, 0.8743], ["Hf", 0.8948, 0.7827, 0.8274], ["O", 0.2979, 0.1928, 0.6393], ["O", 0.7197, 0.6545, 0.7157], ["Zr", 0.5494, 0.8431, 0.7216], ["Hf", 0.1158, 0.9022, 0.9144], ["O", 0.4168, 0.5138, 0.5696], ["Hf", 0.761, 0.7274, 0.923], ["O", 0.8304, 0.8333, 0.9733], ["O", 0.5093, 0.7192, 0.7676], ["O", 0.6925, 0.8723, 0.6834], ["Hf", 0.5743, 0.1834, 0.5553], ["O", 0.5926, 0.577, 0.4969], ["Hf", 0.4047, 0.6372, 0.6234], ["O", 0.1808, 0.7425, 0.884], ["O", 0.7511, 0.5542, 0.9382], ["Hf", 0.2112, 0.7366, 0.8172], ["O", 0.5005, 0.8311, 0.8505], ["Zr", 0.6636, 0.4603, 0.8841], ["O", 0.188, 0.3591, 0.5794], ["Hf", 0.4052, 0.5414, 0.7849], ["O", 0.4289, 0.8642, 0.4999], ["Zr", 0.0572, 0.0136, 0.6293], ["O", 0.9338, 0.2721, 0.6723], ["Hf", 0.8992, 0.6771, 0.7183], ["O", 0.3564, 0.3779, 0.9696], ["O", 0.969, 0.52, 0.734], ["O", 0.0516, 0.6659, 0.8159], ["Zr", 0.347, 0.9663, 0.639], ["O", 0.1925, 0.4416, 0.8922], ["O", 0.7172, 0.1372, 0.592], ["O", 0.1866, 0.9498, 0.677], ["O", 0.2032, 0.8921, 0.7833], ["O", 0.6903, 0.1304, 0.678], ["Hf", 0.7064, 0.9938, 0.633], ["O", 0.9844, 0.0023, 0.935], ["Zr", 0.5921, 0.4842, 0.5643], ["Hf", 0.1896, 0.0544, 0.8189], ["O", 0.9818, 0.4695, 0.8723], ["O", 0.3116, 0.1418, 0.7892], ["O", 0.4021, 0.1981, 0.5513], ["Zr", 0.0805, 0.6063, 0.9085], ["O", 0.6809, 0.6561, 0.8666], ["O", 0.7241, 0.8116, 0.7968], ["Hf", 0.6314, 0.1733, 0.9093], ["O", 0.6201, 0.2932, 0.8581], ["O", 0.902, 0.2119, 0.8706], ["O", 0.2252, 0.0137, 0.592], ["O", 0.4609, 0.9877, 0.6947], ["Hf", 0.5568, 0.436, 0.6864], ["O", 0.1353, 0.2229, 0.8392], ["Hf", 0.9022, 0.5129, 0.5563], ["O", 0.0088, 0.9256, 0.8522], ["Zr", 0.8771, 0.0353, 0.8873], ["O", 0.493, 0.5001, 0.9052], ["O", 0.5257, 0.0417, 0.8813], ["O", 0.3358, 0.2123, 0.894], ["Zr", 0.9473, 0.4844, 0.8054], ["O", 0.2568, 0.9719, 0.8716], ["O", 0.2243, 0.6113, 0.6028], ["Hf", 0.2437, 0.3072, 0.7925], ["O", 0.2591, 0.6424, 0.7612], ["Hf", 0.7654, 0.255, 0.8173], ["O", 0.1473, 0.5564, 0.964], ["O", 0.6674, 0.2216, 0.7661], ["O", 0.1172, 0.4387, 0.7878], ["Hf", 0.5012, 0.676, 0.8769], ["O", 0.8611, 0.4189, 0.4963], ["O", 0.0944, 0.2378, 0.9476], ["O", 0.1656, 0.1642, 0.5051], ["Hf", 0.2445, 0.5151, 0.5432], ["O", 0.5509, 0.5033, 0.7459], ["O", 0.5311, 0.9822, 0.6018], ["Zr", 0.8873, 0.8552, 0.5619], ["O", 0.5127, 0.7281, 0.6725], ["O", 0.7189, 0.3843, 0.6816], ["O", 0.4994, 0.1659, 0.9536], ["Hf", 0.3749, 0.0543, 0.9168], ["Hf", 0.2378, 0.1852, 0.5721], ["O", 0.0044, 0.5186, 0.611], ["O", 0.6832, 0.3355, 0.9349], ["O", 0.5765, 0.9888, 0.7697], ["Hf", 0.3016, 0.3227, 0.6819], ["Zr", 0.051, 0.3075, 0.8928], ["O", 0.7169, 0.837, 0.5975], ["O", 0.727, 0.091, 0.846], ["O", 0.4731, 0.2749, 0.7019], ["O", 0.5257, 0.7126, 0.5807], ["O", 0.4021, 0.9117, 0.9705], ["Zr", 0.0672, 0.6823, 0.623], ["O", 0.3385, 0.4104, 0.4913], ["O", 0.8467, 0.6324, 0.7898], ["O", 0.7228, 0.8078, 0.5177], ["O", 0.7502, 0.064, 0.9386], ["Zr", 0.6879, 0.7001, 0.6437], ["O", 0.8766, 0.3516, 0.5912], ["O", 0.1507, 0.4255, 0.6728], ["O", 0.5743, 0.7422, 0.9376], ["Zr", 0.5674, 0.8592, 0.5507], ["Hf", 0.3526, 0.3838, 0.8989], ["O", 0.2618, 0.6647, 0.5133], ["O", 0.6045, 0.3316, 0.6039], ["O", 0.8786, 0.9838, 0.6152]]}, "structure_after_r2scan": {"lattice_angstrom": [[11.336, 0.0, 0.0], [0.0, 11.336, 0.0], [0.0, 0.0, 30.232]], "sites_fractional": [["Ga", 0.0416, 0.0439, 0.4814], ["Ga", 0.2577, 0.2621, 0.4684], ["Ga", 0.9915, 0.4763, 0.4656], ["Ga", 0.2952, 0.7683, 0.475], ["Ga", 0.4979, 0.9804, 0.4664], ["Ga", 0.7482, 0.307, 0.4732], ["Ga", 0.4712, 0.4913, 0.4628], ["Ga", 0.6945, 0.6938, 0.4726], ["As", 0.124, 0.3681, 0.4188], ["As", 0.3809, 0.1259, 0.425], ["As", 0.1387, 0.8873, 0.4328], ["As", 0.3705, 0.6341, 0.4178], ["As", 0.6153, 0.3811, 0.4177], ["As", 0.8749, 0.1389, 0.4341], ["As", 0.6263, 0.8595, 0.4209], ["As", 0.8714, 0.6261, 0.4275], ["Ga", 0.9918, 0.2434, 0.376], ["Ga", 0.2508, 0.0005, 0.3773], ["Ga", 0.0039, 0.7584, 0.3804], ["Ga", 0.2476, 0.5013, 0.3742], ["Ga", 0.4999, 0.246, 0.3739], ["Ga", 0.756, 0.0018, 0.3797], ["Ga", 0.5004, 0.75, 0.372], ["Ga", 0.7525, 0.5048, 0.3749], ["As", 0.125, 0.125, 0.3281], ["As", 0.375, 0.375, 0.3281], ["As", 0.125, 0.625, 0.3281], ["As", 0.375, 0.875, 0.3281], ["As", 0.625, 0.125, 0.3281], ["As", 0.875, 0.375, 0.3281], ["As", 0.625, 0.625, 0.3281], ["As", 0.875, 0.875, 0.3281], ["Ga", 0.0, 0.0, 0.2812], ["Ga", 0.25, 0.25, 0.2812], ["Ga", 0.0, 0.5, 0.2812], ["Ga", 0.25, 0.75, 0.2812], ["Ga", 0.5, 0.0, 0.2812], ["Ga", 0.75, 0.25, 0.2812], ["Ga", 0.5, 0.5, 0.2812], ["Ga", 0.75, 0.75, 0.2812], ["As", 0.125, 0.375, 0.2344], ["As", 0.375, 0.125, 0.2344], ["As", 0.125, 0.875, 0.2344], ["As", 0.375, 0.625, 0.2344], ["As", 0.625, 0.375, 0.2344], ["As", 0.875, 0.125, 0.2344], ["As", 0.625, 0.875, 0.2344], ["As", 0.875, 0.625, 0.2344], ["Ga", 0.0, 0.25, 0.1875], ["Ga", 0.25, 0.0, 0.1875], ["Ga", 0.0, 0.75, 0.1875], ["Ga", 0.25, 0.5, 0.1875], ["Ga", 0.5, 0.25, 0.1875], ["Ga", 0.75, 0.0, 0.1875], ["Ga", 0.5, 0.75, 0.1875], ["Ga", 0.75, 0.5, 0.1875], ["As", 0.125, 0.125, 0.1406], ["As", 0.375, 0.375, 0.1406], ["As", 0.125, 0.625, 0.1406], ["As", 0.375, 0.875, 0.1406], ["As", 0.625, 0.125, 0.1406], ["As", 0.875, 0.375, 0.1406], ["As", 0.625, 0.625, 0.1406], ["As", 0.875, 0.875, 0.1406], ["Ga", 0.001, 0.0018, 0.0937], ["Ga", 0.2469, 0.2498, 0.0964], ["Ga", 0.9963, 0.5053, 0.0932], ["Ga", 0.2536, 0.7423, 0.0926], ["Ga", 0.5022, 0.0013, 0.0933], ["Ga", 0.7496, 0.2452, 0.0902], ["Ga", 0.5034, 0.5041, 0.0897], ["Ga", 0.7534, 0.7445, 0.091], ["As", 0.126, 0.3744, 0.051], ["As", 0.3655, 0.1241, 0.0496], ["As", 0.1181, 0.8653, 0.0489], ["As", 0.382, 0.6316, 0.039], ["As", 0.6226, 0.3693, 0.0402], ["As", 0.8843, 0.1221, 0.0412], ["As", 0.6296, 0.8818, 0.0446], ["As", 0.8613, 0.6052, 0.0426], ["Ga", 0.0046, 0.2675, 0.9983], ["Ga", 0.2706, 0.9668, 0.0077], ["Ga", 0.9673, 0.7579, 0.0038], ["Ga", 0.2529, 0.4838, 0.0018], ["Ga", 0.4581, 0.2672, 0.0003], ["Ga", 0.7755, 0.9776, 0.9946], ["Ga", 0.4971, 0.7853, 0.992], ["Ga", 0.7641, 0.422, 0.9797], ["O", 0.7376, 0.563, 0.5776], ["O", 0.3773, 0.4626, 0.6627], ["O", 0.2114, 0.0027, 0.9524], ["O", 0.5773, 0.5372, 0.6345], ["O", 0.9639, 0.9564, 0.5235], ["O", 0.9807, 0.0346, 0.6939], ["Zr", 0.0362, 0.3352, 0.6235], ["Hf", 0.7583, 0.2633, 0.6359], ["O", 0.0562, 0.1632, 0.6017], ["Hf", 0.9906, 0.1931, 0.7301], ["O", 0.1572, 0.2385, 0.7287], ["O", 0.343, 0.6305, 0.8407], ["O", 0.9446, 0.8093, 0.7543], ["O", 0.5812, 0.031, 0.5163], ["O", 0.5424, 0.5341, 0.8271], ["Zr", 0.5603, 0.1207, 0.7262], ["O", 0.0497, 0.7558, 0.9514], ["O", 0.042, 0.8375, 0.6047], ["O", 0.354, 0.3867, 0.8281], ["O", 0.9056, 0.2828, 0.7792], ["Zr", 0.0751, 0.9163, 0.7324], ["O", 0.9434, 0.6792, 0.5606], ["Zr", 0.6551, 0.6203, 0.7844], ["Hf", 0.1388, 0.5166, 0.7285], ["O", 0.0786, 0.6687, 0.6924], ["O", 0.3239, 0.7884, 0.6309], ["Hf", 0.6174, 0.9287, 0.8324], ["O", 0.9112, 0.369, 0.9666], ["O", 0.7674, 0.4243, 0.8276], ["O", 0.6334, 0.313, 0.5197], ["O", 0.8647, 0.6861, 0.6535], ["O", 0.0441, 0.0559, 0.773], ["O", 0.3006, 0.4101, 0.7445], ["O", 0.9051, 0.6873, 0.887], ["O", 0.0615, 0.4931, 0.521], ["O", 0.7675, 0.8674, 0.8753], ["Hf", 0.8867, 0.7721, 0.8278], ["O", 0.2877, 0.1813, 0.6404], ["O", 0.7121, 0.6413, 0.7165], ["Zr", 0.5431, 0.8299, 0.7219], ["Hf", 0.1092, 0.8933, 0.9157], ["O", 0.4118, 0.5032, 0.5702], ["Hf", 0.7532, 0.7196, 0.9235], ["O", 0.823, 0.8244, 0.9741], ["O", 0.5022, 0.7077, 0.7683], ["O", 0.6869, 0.8585, 0.6838], ["Hf", 0.5698, 0.178, 0.5551], ["O", 0.5892, 0.5708, 0.4982], ["Hf", 0.3975, 0.6245, 0.6243], ["O", 0.1726, 0.7327, 0.8843], ["O", 0.7457, 0.5458, 0.9385], ["Hf", 0.2035, 0.7234, 0.8176], ["O", 0.4926, 0.8216, 0.8516], ["Zr", 0.657, 0.4503, 0.8849], ["O", 0.1823, 0.348, 0.5797], ["Hf", 0.3979, 0.5279, 0.7858], ["O", 0.4245, 0.8555, 0.5004], ["Zr", 0.0514, 0.0029, 0.6296], ["O", 0.9275, 0.2589, 0.672], ["Hf", 0.891, 0.6648, 0.7189], ["O", 0.3524, 0.3727, 0.9706], ["O", 0.9608, 0.5089, 0.7353], ["O", 0.0444, 0.6525, 0.817], ["Zr", 0.3401, 0.9522, 0.6398], ["O", 0.1845, 0.4313, 0.8936], ["O", 0.7069, 0.1254, 0.5932], ["O", 0.1808, 0.9414, 0.6781], ["O", 0.1917, 0.8795, 0.7847], ["O", 0.6857, 0.1168, 0.6793], ["Hf", 0.6991, 0.9807, 0.6336], ["O", 0.9779, 0.9932, 0.9358], ["Zr", 0.5871, 0.4767, 0.5647], ["Hf", 0.1778, 0.0421, 0.8199], ["O", 0.9735, 0.4597, 0.8733], ["O", 0.2997, 0.1292, 0.7902], ["O", 0.3976, 0.1886, 0.5537], ["Zr", 0.0735, 0.5967, 0.9095], ["O", 0.6721, 0.645, 0.868], ["O", 0.7163, 0.8001, 0.798], ["Hf", 0.6258, 0.1647, 0.9114], ["O", 0.6146, 0.2822, 0.8598], ["O", 0.8924, 0.2022, 0.8725], ["O", 0.2202, 0.0024, 0.5925], ["O", 0.454, 0.9748, 0.6951], ["Hf", 0.5496, 0.4235, 0.6869], ["O", 0.1258, 0.2108, 0.8409], ["Hf", 0.8958, 0.5049, 0.5571], ["O", 0.0, 0.9168, 0.8529], ["Zr", 0.8698, 0.0248, 0.8879], ["O", 0.487, 0.4902, 0.9059], ["O", 0.5215, 0.032, 0.8829], ["O", 0.3304, 0.2039, 0.8959], ["Zr", 0.9393, 0.4733, 0.8065], ["O", 0.2494, 0.9644, 0.8728], ["O", 0.2179, 0.598, 0.6027], ["Hf", 0.2346, 0.2948, 0.7941], ["O", 0.251, 0.6277, 0.7623], ["Hf", 0.757, 0.2435, 0.8177], ["O", 0.1456, 0.5513, 0.9648], ["O", 0.6571, 0.2094, 0.7671], ["O", 0.1081, 0.4253, 0.7887], ["Hf", 0.4934, 0.6661, 0.8778], ["O", 0.8555, 0.4146, 0.4967], ["O", 0.0895, 0.228, 0.9487], ["O", 0.1634, 0.1562, 0.5055], ["Hf", 0.2401, 0.5042, 0.5427], ["O", 0.5422, 0.4907, 0.7463], ["O", 0.5234, 0.9636, 0.6035], ["Zr", 0.8828, 0.8456, 0.562], ["O", 0.5069, 0.7145, 0.6732], ["O", 0.7113, 0.3703, 0.6827], ["O", 0.4939, 0.1585, 0.9549], ["Hf", 0.3694, 0.0445, 0.9175], ["Hf", 0.2317, 0.1742, 0.5723], ["O", 0.997, 0.5078, 0.6121], ["O", 0.6786, 0.3269, 0.9365], ["O", 0.569, 0.9756, 0.7699], ["Hf", 0.2937, 0.3105, 0.6828], ["Zr", 0.0416, 0.2977, 0.8943], ["O", 0.712, 0.8255, 0.5979], ["O", 0.7229, 0.078, 0.845], ["O", 0.4655, 0.2627, 0.7022], ["O", 0.5194, 0.7022, 0.5818], ["O", 0.3993, 0.9064, 0.9724], ["Zr", 0.0628, 0.6705, 0.6235], ["O", 0.3359, 0.4029, 0.4915], ["O", 0.8389, 0.6212, 0.7908], ["O", 0.7202, 0.7986, 0.5188], ["O", 0.7449, 0.0553, 0.9397], ["Zr", 0.6821, 0.688, 0.6433], ["O", 0.8697, 0.3413, 0.5915], ["O", 0.1421, 0.4125, 0.6735], ["O", 0.567, 0.733, 0.9386], ["Zr", 0.5618, 0.8476, 0.5509], ["Hf", 0.3449, 0.3748, 0.9001], ["O", 0.256, 0.6552, 0.5137], ["O", 0.5997, 0.3221, 0.604], ["O", 0.8718, 0.9739, 0.6152]]}, "definitions": "The barrier for holes is the channel's valence edge less the insulator's, and that for electrons is the insulator's conduction edge less the channel's. By our own rule, the glass's valence edge passes over one filled level for every 20 anions, which in oxides usually puts it 0.2 to 0.7 eV under the highest, and with nitrogen can put it further. Its conduction edge passes over up to as many empty levels that are spread over fewer than ten atoms.", "run_times": ["r²SCAN and HSE06 on the channel's crystal in our DFT code (8 atoms): 46 s on 16 vCPUs (Intel Xeon).", "melt, quench and vibrations of the glass with PET-MAD, 6 runs (99 atoms): 1,323 to 3,395 s each on 4 vCPUs (AMD EPYC, Intel Xeon).", "r²SCAN relaxation of the glass in our DFT code, 6 runs (99 atoms): 97 to 280 s each on 16 vCPUs (AMD EPYC, Intel Xeon).", "levels of the glass in our DFT code, once with HSE06 and twice with dielectric-dependent PBE0, 6 runs (99 atoms): 339 to 911 s each on 16 vCPUs (AMD EPYC, Intel Xeon).", "melt and quench of the insulator on the channel with PET-MAD, 10 runs (226 atoms): 552 to 1,544 s each on 16 vCPUs (AMD EPYC, Intel Xeon).", "r²SCAN relaxation of the stack in our DFT code, 10 runs (226 atoms): 315 to 813 s each on 16 vCPUs (AMD EPYC, Intel Xeon)."]}